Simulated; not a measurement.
{"material": "amorphous SiO₂/largely crystalline HfO₂ with an oxide layer of 50% Ga and 50% Sr", "family": "dipole layers between amorphous silica and largely crystalline hafnia", "design": {"dopant": "Sr", "codopant": "Ga", "share": 50}, "added_cations_1e14_per_cm2": {"Ga": 3.63, "Sr": 3.63}, "method": "Learned potentials made this structure. NEP89 quenched the two films, and PET-MAD relaxed them, and then, with every mass set to 25 u, melted the middle of the stack at 5000 K, held it at 3200 K for 4.5 ps, cooled it to 1400 K in 9 ps and then to 100 K, and relaxed it. r²SCAN at 500 eV (PAW, Γ point, dipole correction) then relaxed it for up to 12 steps, towards 0.12 eV/Å. Atoms tagged 0 stayed where the potentials put them, and those tagged 2 moved as one body. The undoped stacks' and crystalline oxides' values were calculated beforehand in the DFT code, with the same PAW files. A threshold shift is the vacuum step of a blank, which is the same stack with a layer of HfO₂, less this stack's.", "check_against_measurements": "This method missed its check: for six elements, differences between mean shifts were 0.32 V off, where 0.25 was allowed and predicting no change gives 0.44. That supports a large change's direction, and not its size. The other quantities are unchecked. No measured shift was compared for Ga. Measured with Sr alone, in other stacks: the most negative of five caps of unknown dose (Kirsch et al., Applied Physics Letters, 2008), whose shifts were 0.25 to 0.6 V in size (Sivasubramani et al., VLSI Symposium 2007).", "limits": "There is no silicon channel, gate metal or fixed charge, and the layer was put at the interface by hand. The potentials have no explicit long-range electrostatics. PET-MAD's energies favour large dipoles more than r²SCAN's do, so it probably exaggerates differences between layers. The slab's free faces can set its gap. The melt's height is fixed by an assumed volume for each oxide, which the added thickness mostly repeats.", "note": "This is one small glass. Its step scatters from glass to glass by 0.6 to 1.2 V, depending on the layer, so only the mean of many is a prediction. A state's shares are as the DFT code divides it among the atoms, and another division would give other shares.", "zero_of_the_shifts": "The blank only adds HfO₂ to HfO₂, which should shift nothing, yet its vacuum step lies 0.26 ± 0.05 V from that of the stack with no layer, for an unknown cause. So the zero of these shifts is unsure by about that much, and those from the blank were mostly more negative than the measured ones.", "threshold_shift_of_all_cells_V": {"mean": -0.615, "standard_error": 0.08, "cells": 128, "mean_from_the_stack_with_no_layer": -0.35}, "r2SCAN": {"vacuum_step_hafnia_less_silica_eV": -0.14, "slab_gap_eV": 3.734, "highest_filled_state_shares": {"Si": 0.0, "O": 0.95, "Hf": 0.04, "Sr": 0.0, "Ga": 0.0}, "lowest_empty_state_shares": {"Si": 0.13, "O": 0.63, "Hf": 0.02, "Sr": 0.03, "Ga": 0.19}, "threshold_shift_V": -2.165, "largest_force_left_eV_per_angstrom": 0.04, "dopants": {"Ga": {"effective_coordination_number": 4.19, "oxygen_bond_angstrom": 1.876, "share_of_its_oxygens_on_Si": 0.62, "share_of_its_oxygens_on_Hf": 0.38}, "Sr": {"effective_coordination_number": 5.72, "oxygen_bond_angstrom": 2.526, "share_of_its_oxygens_on_Si": 0.85, "share_of_its_oxygens_on_Hf": 0.25}}, "Si_O_Si_bridges": 40, "oxygens_on_one_Si": 16, "O_O_bonds": 0}, "structure_from_the_learned_potentials": {"cell_angstrom": [10.5, 10.5, 29.0], "elements": "Si O Si Si Si O O Si O O Si O O O O O Si O Si O O O O Si O Si Si O O O O Si O O O Si Si Si O O O Si Si Si Si O Si O O O O O O Si O O Si O O O O O O O O O Si O O Si O O Hf Hf O O O O Hf O Hf O O O O O O O Hf O O O O Hf Hf O O O Hf Hf O O Hf Hf O O O Hf O O O O O O O Hf Hf O Hf O O O O O O O O Hf O Hf O Hf Hf O O Hf O Hf O Hf O Hf Hf O Sr Ga O O O Ga O O Ga O Ga O Sr Sr O Sr O O", "tags": "000101000001100001110101011000110100001110110110101011000011010011101011212221211122111211212222122122212211221122212211112211121211211221221111111111111111111111", "positions_angstrom": [[4.517, 4.554, 6.264], [3.075, 4.313, 6.958], [4.161, 9.939, 6.282], [7.212, 8.565, 12.063], [8.043, 7.101, 6.347], [3.463, 2.426, 11.849], [4.951, 3.144, 5.608], [3.866, 0.668, 8.762], [1.1, 3.578, 8.624], [8.564, 9.489, 8.713], [5.426, 1.963, 6.625], [7.406, 9.847, 10.978], [0.722, 7.865, 12.308], [9.339, 2.092, 8.353], [1.422, 2.11, 6.517], [8.844, 5.83, 5.751], [1.598, 0.598, 7.098], [7.448, 9.147, 13.499], [4.554, 1.331, 11.661], [8.591, 7.842, 11.303], [9.036, 8.365, 6.409], [5.657, 3.461, 14.09], [6.899, 2.22, 7.19], [8.573, 1.645, 16.463], [2.257, 0.732, 8.576], [5.292, 6.201, 11.274], [8.806, 9.265, 10.312], [7.51, 6.721, 7.845], [4.508, 1.939, 7.979], [8.569, 0.456, 6.456], [3.374, 8.334, 13.577], [3.652, 6.771, 13.539], [5.689, 4.797, 7.371], [7.949, 3.535, 12.657], [2.621, 10.382, 6.062], [6.006, 6.187, 8.143], [9.541, 4.578, 6.466], [8.461, 1.982, 6.971], [3.774, 6.246, 11.932], [5.525, 6.141, 9.682], [1.937, 10.233, 12.55], [9.264, 9.726, 7.246], [6.312, 3.512, 12.62], [2.326, 4.658, 15.444], [1.624, 3.633, 7.071], [10.051, 9.94, 13.529], [0.516, 9.465, 12.335], [5.227, 0.574, 5.81], [5.93, 4.821, 11.788], [0.638, 4.596, 6.207], [10.082, 5.187, 12.513], [5.017, 7.252, 7.423], [2.475, 5.867, 14.253], [3.288, 9.944, 13.495], [9.304, 4.631, 8.1], [4.519, 5.859, 5.273], [5.155, 7.275, 5.796], [0.322, 10.137, 7.29], [5.994, 7.569, 11.791], [4.464, 0.578, 10.228], [6.736, 7.377, 5.412], [2.027, 7.927, 18.036], [4.384, 8.617, 5.375], [4.37, 9.854, 7.921], [10.179, 9.91, 10.914], [9.648, 3.601, 10.527], [9.49, 3.728, 12.165], [8.979, 3.137, 5.949], [3.223, 0.152, 14.912], [10.008, 3.449, 8.985], [6.053, 2.062, 11.89], [10.33, 2.54, 12.79], [3.681, 2.927, 22.206], [1.899, 6.679, 19.621], [8.924, 1.516, 21.721], [3.683, 1.554, 23.681], [1.934, 4.045, 21.904], [7.184, 0.093, 19.798], [0.182, 2.93, 22.202], [7.038, 2.613, 20.076], [5.479, 1.283, 19.586], [2.017, 3.35, 14.615], [5.43, 1.516, 21.72], [3.679, 6.814, 23.652], [1.304, 4.979, 16.649], [0.268, 7.924, 20.079], [7.349, 2.71, 16.484], [1.936, 9.301, 21.892], [5.502, 6.484, 19.578], [3.727, 0.136, 19.902], [7.182, 4.375, 23.725], [6.966, 5.346, 15.975], [3.678, 4.372, 23.727], [0.185, 8.185, 22.173], [5.43, 5.523, 23.29], [8.93, 4.042, 21.91], [8.864, 5.756, 17.503], [3.688, 9.611, 23.711], [8.934, 0.26, 23.298], [0.384, 9.256, 18.056], [5.43, 4.043, 21.914], [0.184, 4.375, 23.719], [7.184, 8.181, 22.177], [3.795, 3.82, 18.319], [0.181, 6.814, 23.644], [5.427, 6.77, 21.698], [3.69, 2.691, 20.066], [9.02, 6.684, 19.513], [5.439, 9.299, 21.895], [1.934, 6.774, 21.694], [2.139, 10.47, 17.963], [3.481, 5.429, 19.533], [7.179, 1.557, 23.682], [0.186, 9.612, 23.711], [0.184, 1.556, 23.672], [8.821, 1.492, 19.62], [3.686, 8.182, 22.174], [7.179, 6.815, 23.653], [7.336, 4.321, 17.82], [1.997, 2.775, 18.063], [3.833, 4.503, 16.163], [5.42, 7.871, 18.135], [8.926, 6.771, 21.695], [7.188, 9.612, 23.716], [8.892, 3.249, 18.564], [0.3, 5.437, 19.296], [0.066, 0.234, 19.433], [1.933, 5.523, 23.283], [10.37, 9.588, 16.21], [7.179, 2.928, 22.208], [0.288, 2.665, 20.018], [7.122, 9.181, 18.29], [8.931, 5.522, 23.285], [9.038, 8.317, 18.338], [7.153, 7.914, 20.007], [5.437, 0.26, 23.299], [1.938, 1.518, 21.719], [0.248, 3.814, 17.997], [8.934, 9.3, 21.893], [1.937, 0.26, 23.297], [5.468, 4.994, 18.167], [1.91, 1.317, 19.566], [3.732, 9.226, 18.475], [3.691, 7.931, 20.072], [0.981, 1.189, 14.923], [8.142, 6.767, 16.054], [5.105, 2.406, 17.919], [5.045, 6.429, 14.229], [9.181, 7.288, 14.577], [9.84, 6.909, 12.944], [5.392, 10.352, 17.866], [4.591, 0.071, 12.718], [8.872, 9.308, 15.048], [10.036, 2.387, 16.49], [5.389, 4.951, 15.191], [8.404, 0.605, 17.729], [2.001, 4.043, 12.338], [8.303, 0.972, 12.753], [7.571, 8.523, 16.267], [5.322, 1.276, 15.743], [8.28, 0.71, 15.145], [7.367, 5.469, 19.621]]}, "structure_after_r2SCAN": {"cell_angstrom": [10.5, 10.5, 29.0], "elements": "Si O Si Si Si O O Si O O Si O O O O O Si O Si O O O O Si O Si Si O O O O Si O O O Si Si Si O O O Si Si Si Si O Si O O O O O O Si O O Si O O O O O O O O O Si O O Si O O Hf Hf O O O O Hf O Hf O O O O O O O Hf O O O O Hf Hf O O O Hf Hf O O Hf Hf O O O Hf O O O O O O O Hf Hf O Hf O O O O O O O O Hf O Hf O Hf Hf O O Hf O Hf O Hf O Hf Hf O Sr Ga O O O Ga O O Ga O Ga O Sr Sr O Sr O O", "tags": "000101000001100001110101011000110100001110110110101011000011010011101011212221211122111211212222122122212211221122212211112211121211211221221111111111111111111111", "positions_angstrom": [[4.517, 4.554, 6.264], [3.075, 4.313, 6.958], [4.161, 9.939, 6.282], [7.226, 8.729, 12.018], [8.043, 7.101, 6.347], [3.546, 2.694, 11.534], [4.951, 3.144, 5.608], [3.866, 0.668, 8.762], [1.1, 3.578, 8.624], [8.564, 9.489, 8.713], [5.426, 1.963, 6.625], [7.468, 9.995, 10.93], [0.794, 8.016, 12.217], [9.339, 2.092, 8.353], [1.422, 2.11, 6.517], [8.844, 5.83, 5.751], [1.598, 0.598, 7.098], [7.422, 9.339, 13.441], [4.604, 1.552, 11.55], [8.625, 7.978, 11.304], [9.036, 8.365, 6.409], [5.627, 3.646, 14.006], [6.899, 2.22, 7.19], [8.589, 1.856, 16.292], [2.257, 0.732, 8.576], [5.345, 6.35, 11.246], [8.856, 9.36, 10.3], [7.51, 6.721, 7.845], [4.508, 1.939, 7.979], [8.569, 0.456, 6.456], [3.462, 8.537, 13.362], [3.662, 6.963, 13.413], [5.689, 4.797, 7.371], [8.007, 3.669, 12.687], [2.621, 10.382, 6.062], [6.006, 6.187, 8.143], [9.541, 4.578, 6.466], [8.461, 1.982, 6.971], [3.81, 6.378, 11.829], [5.524, 6.165, 9.661], [1.976, 10.422, 12.442], [9.264, 9.726, 7.246], [6.374, 3.692, 12.587], [2.313, 4.863, 15.262], [1.624, 3.633, 7.071], [10.069, 10.091, 13.387], [0.574, 9.615, 12.236], [5.227, 0.574, 5.81], [6.099, 5.059, 11.809], [0.638, 4.596, 6.207], [10.123, 5.348, 12.377], [5.017, 7.252, 7.423], [2.451, 6.087, 14.085], [3.311, 10.141, 13.41], [9.304, 4.631, 8.1], [4.519, 5.859, 5.273], [5.155, 7.275, 5.796], [0.322, 10.137, 7.29], [6.006, 7.768, 11.66], [4.498, 0.611, 10.219], [6.736, 7.377, 5.412], [2.048, 8.193, 17.839], [4.384, 8.617, 5.375], [4.37, 9.854, 7.921], [10.253, 10.016, 10.793], [9.604, 3.63, 10.508], [9.534, 3.868, 12.15], [8.979, 3.137, 5.949], [3.2, 0.252, 14.866], [10.008, 3.449, 8.985], [6.106, 2.279, 11.779], [10.4, 2.691, 12.75], [3.7, 3.192, 22.012], [1.923, 6.957, 19.44], [8.944, 1.782, 21.526], [3.702, 1.82, 23.486], [1.953, 4.31, 21.71], [7.194, 0.359, 19.629], [0.202, 3.196, 22.007], [7.024, 2.91, 19.836], [5.492, 1.547, 19.394], [2.124, 3.533, 14.422], [5.449, 1.782, 21.526], [3.698, 7.08, 23.457], [1.216, 5.198, 16.38], [0.299, 8.208, 19.874], [7.372, 2.918, 16.313], [1.955, 9.567, 21.698], [5.503, 6.762, 19.392], [3.737, 0.403, 19.696], [7.201, 4.641, 23.53], [6.969, 5.533, 15.856], [3.697, 4.638, 23.532], [0.204, 8.45, 21.978], [5.449, 5.788, 23.096], [8.949, 4.307, 21.715], [8.894, 5.902, 17.354], [3.707, 9.876, 23.516], [8.954, 0.526, 23.104], [0.399, 9.496, 17.911], [5.449, 4.308, 21.72], [0.203, 4.64, 23.525], [7.204, 8.447, 21.982], [3.802, 4.088, 18.161], [0.2, 7.08, 23.45], [5.446, 7.035, 21.504], [3.713, 2.948, 19.872], [9.04, 6.91, 19.331], [5.458, 9.565, 21.701], [1.953, 7.04, 21.5], [2.125, 10.749, 17.781], [3.48, 5.696, 19.354], [7.198, 1.822, 23.487], [0.205, 9.878, 23.516], [0.203, 1.821, 23.477], [8.837, 1.715, 19.44], [3.705, 8.448, 21.98], [7.198, 7.08, 23.458], [7.299, 4.48, 17.721], [2.01, 3.067, 17.87], [3.794, 4.772, 16.03], [5.422, 8.141, 17.942], [8.945, 7.037, 21.5], [7.207, 9.877, 23.521], [8.914, 3.464, 18.405], [0.335, 5.71, 19.11], [0.07, 0.501, 19.259], [1.952, 5.788, 23.088], [10.382, 9.789, 16.054], [7.198, 3.194, 22.013], [0.323, 2.938, 19.828], [7.135, 9.421, 18.118], [8.95, 5.788, 23.091], [9.048, 8.532, 18.162], [7.156, 8.179, 19.816], [5.456, 0.526, 23.105], [1.957, 1.784, 21.524], [0.229, 4.08, 17.818], [8.953, 9.565, 21.699], [1.956, 0.526, 23.102], [5.46, 5.273, 17.997], [1.919, 1.595, 19.374], [3.737, 9.502, 18.274], [3.704, 8.205, 19.871], [1.006, 1.379, 14.837], [8.165, 6.938, 15.942], [5.15, 2.708, 17.728], [5.045, 6.628, 14.119], [9.189, 7.455, 14.451], [9.91, 7.067, 12.863], [5.415, 10.626, 17.683], [4.594, 0.414, 12.73], [8.882, 9.495, 14.939], [10.049, 2.596, 16.331], [5.382, 5.165, 15.106], [8.42, 0.814, 17.555], [2.044, 4.228, 12.168], [8.35, 1.141, 12.629], [7.578, 8.698, 16.122], [5.315, 1.496, 15.59], [8.312, 0.905, 14.982], [7.372, 5.74, 19.444]]}, "run_times": ["melt and quench of 2 cells with the learned potential PET-MAD, 64 runs (162 atoms): 2,303 to 5,479 s each on 4 vCPUs (AMD EPYC, Intel Xeon).", "r²SCAN relaxation, 128 runs (162 atoms): 106 to 926 s each on 16 vCPUs (AMD EPYC, Intel Xeon).", "HSE06 single point, 4 runs (162 atoms): 407 to 569 s each on 16 vCPUs (AMD EPYC)."]}